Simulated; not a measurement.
{"formula": "SnTa2O6", "space_group": "C2/c", "property": "point defect", "of": {"defect": "Ti on Ta's site"}, "method": {"name": "HSE06 supercell at one k-point, with the atoms held where r²SCAN left them after a search in PBEsol, and corrected for its size", "program": "VASP 6.6.1, with our DFT code for the band gap and the permittivities, and pydefect 0.10.1 for the correction", "known_error": "Only two deep acceptors' levels were checked, which were 0.06 and 0.13 eV deeper than measured."}, "notes": ["Charges from +1 to −2 were calculated, in a supercell of 72 atoms whose images lie 10.4 Å apart. There, at one mean-value k-point, away from Γ, VASP relaxed ten defect structures with PBEsol, and then, with r²SCAN, the best at each charge that the defect held. A relaxation stops, often at its first step in the second functional, once it is predicted to gain under 4 meV more in the first or 8 meV in the second, and that gain is counted. One that runs out of steps may have up to 50 meV left. The size correction (after Kumagai and Oba) uses a static permittivity of 21 to 123 by axis.", "Where Ti has a partly filled d or f shell, its levels are less sure, since its structures and spins are r²SCAN's, and a hybrid too can misplace such a shell.", "Only the nearest neighbours are listed, so longer bonds may be left out.", "In such a compound of Ta, HSE06's gap may be too wide as well as too narrow, and the levels' depths err with it.", "The remaining notes are on the crystal's structure and ground state.", "The gap in r²SCAN is typically 20 to 30% too narrow, by our tests."], "caution": "Some of these results are doubtful; see the notes after them.", "structure": {"cell": {"a": 17.264, "b": 4.87, "c": 5.556, "beta": 91.38}, "sites": [["Sn", "4e", 0, 0.2289, 0.25], ["Ta", "8f", 0.1699, 0.2434, 0.6635], ["O", "8f", 0.073, 0.08, 0.5945], ["O", "8f", 0.1442, 0.4594, 0.928], ["O", "8f", 0.2188, 0.062, 0.3515]], "relaxed_in": "r²SCAN", "starting_structure": "a calculated one from the Materials Project"}, "values": {"host_band_gap_eV": 3.03, "stable_charges": null, "transition_levels": [{"charges": "0/-1", "above_valence_band_eV": null, "below_conduction_band_eV": null}, {"charges": "-1/-2", "above_valence_band_eV": 2.32, "below_conduction_band_eV": 0.71}]}, "ground_state": {"method": "r²SCAN", "program": "our DFT code", "energy_above_hull_meV_per_atom": 0, "magnetic_order": "none"}, "notes_on_the_results": {"notes": ["VASP then ran HSE06 on three of the defect's structures and on the perfect cell, with the atoms held. Those are the states that were stable in r²SCAN or might become so, and the hybrid hasn't tested any other charge. The valence-band top is the perfect cell's highest level, moved by r²SCAN's step from its k-point to the true top, and the gap of 3.0 eV is HSE06's by our DFT code. These values leave out spin–orbit coupling, which narrows the ground state's gap by 0.05 eV.", "The study in r²SCAN has these doubts. A hole traps itself beside it by 0.47 eV, and in the perfect crystal by 0.38 eV, so the defect hardly binds it, and the energy and levels at a charge of 0 aren't counted. The hybrid ran only on its structures, so a level beside a charge of 0 isn't settled here either.", "As the Fermi level rises through the gap, the defect's charge seems to go from 0 to −1, then −2. (0/−1) isn't settled: at a charge of 0, the study in r²SCAN, with self-interaction taken out, traps its hole, and the hybrid binds it less than that study does, and by under 0.6 eV if at all, on a structure from that study. (−1/−2) lies 2.32 eV above the valence-band top and 0.71 eV below the conduction-band bottom. It isn't known whether the defect can turn positive.", "Counting from the valence-band top, the study from r²SCAN's energies, in the same gap, has (0/−1) at 0.47 eV; (−1/−2) at 2.48 eV. That study's energy at a charge of 0 isn't plain r²SCAN's, whose self-interaction tends to spread a carrier. The trapped hole's energy is taken from its orbital, as calculated in the same structure without that carrier. Not all of that study's levels are settled.", "At a charge of −1, it has 6 O at 1.83 to 2.19 Å, where Ta had 6 O at 1.87 to 2.15 Å. At a charge of −2, with one unpaired electron and 80% of the atoms' spin on one Ti, it has 6 O at 1.89 to 2.19 Å, where Ta had 6 O at 1.87 to 2.15 Å.", "At a charge of −2, HSE06 leaves a force of 1.1 eV/Å, net of any in the perfect cell, on an atom, so that state might gain up to some tenths of an eV by relaxing. With self-interaction taken out, the study in r²SCAN traps a hole 0.47 eV from the valence-band top, at a charge of 0. Methods can differ by half an eV or more on such a carrier, even on one structure.", "These further numbers aren't settled. A state at a charge of 0 isn't counted, since a carrier is bound less than in r²SCAN with its self-interaction taken out. If it is counted, then by HSE06's own states, at 0, −1 and −2, (0/−1) lies 0.21 eV above the valence-band top.", "No starting structure put a second hole into the first one's distortion, so a state with two may lie lower than any here, which would deepen its level or add one.", "The remaining notes are on the crystal's structure and ground state.", "The crystal's relaxation began in space group Cc with 18 atoms in the primitive cell, and ended within 0.03 Å of the higher symmetry of space group C2/c."]}, "run_times": {"this_property": ["Our DFT code, r²SCAN single point (18 atoms, 36 k-points): 8 s on 4 vCPUs (AMD EPYC).", "Our DFT code, HSE06 single point with band energies (18 atoms, 36 k-points, bands at 3 k-points): 67 s on 16 vCPUs (AMD EPYC).", "Our DFT code, r²SCAN single point with band energies (18 atoms, 100 k-points, bands at 4 k-points): 13 s on 4 vCPUs (AMD EPYC).", "Our DFT code, r²SCAN DFPT Γ-point phonons, permittivity and Born charges with their ground state (18 atoms, 72 k-points, further k-points of its own for the field's response): 49 s on 16 vCPUs (AMD EPYC).", "pydefect, finite-size charge corrections, 17 runs: 2 to 3 s each on 4 vCPUs (AMD EPYC), summing to 42 s.", "Its runs, timed or not, include those on the perfect crystal, and the semilocal search for the defect's structures."]}}